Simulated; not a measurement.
{"step": "SiBr3N(CH3)2* → N(CH3)2* + SiBr3*", "face": "hexagonal MoSi₂(10-11)", "about": "Part of a network of reactions for the thermal atomic layer deposition of MoSi2 on itself. The slab was cut from the crystal at rev-vdW-DF2's lattice (a = 4.612, c = 6.600 Å), and is 6.8 Å thick, with its lowest 45% of atoms held and Si outermost. In rev-vdW-DF2 it had the lowest surface energy, by only 0.7%, of 24 endings of 6 low-index faces that aren't polar, each in its smallest cell, at chemical potentials midway between those of the film's equilibria with its two neighbouring solids. In rev-vdW-DF2's tests of this slab with Cl, CO and an adatom, a finer k-mesh than the energies' moved an energy of adsorption by up to 0.02 eV (1.5%), a wider cell (where the site was the same) by 0.02 eV (1.3%), and more held layers by 0.03 eV (2.0%), where the percentages are of those energies' mean size. The solid MoSi2 of a cycle's reactions is the usual form, against which this one's static energy is +0.028 eV an atom in rev-vdW-DF2. The film is taken to be this form of the crystal, though it may grow in another, or be amorphous.", "method": "Plane-wave PAW DFT in our DFT code. rev-vdW-DF2 made the structures and vibrations, from starts that learned potentials proposed, and r²SCAN+rVV10, optB88-vdW and RPBE are single points on those structures. optB88-vdW is close kin to rev-vdW-DF2, so their agreement shows little, and RPBE has no dispersion, so it binds large fragments too weakly. A star marks what is adsorbed. Each fragment is alone in its cell on a clean face, where a film that grows is crowded and rough. Energies are electronic, with no zero-point energy unless they say so. The slab is Mo18Si42, with its lowest 27 atoms held, in a cell of 1.07 nm² by 25 Å, with a dipole correction. Its k-mesh is 2×2 shifted for structures and 3×3 for energies, which are extrapolated from a Gaussian smearing of 0.2 eV. Each energy had a search for lower electronic states. rev-vdW-DF2's also tested for a magnet, and the other methods have spin only where it found one. Wavenumbers are with the slab held still, so by the reduced mass the stretch of a bond to one of its atoms is too low, by up to about half where that atom is much the lighter. Reactants and products are each at their lowest found, and apart, from runs that aren't among those timed here. For a metal complex that any cycle doses, a whole silane, H2, O2, O3 and N2O, that is only among the forms in which it lands from the gas. Free molecules and solids were relaxed in rev-vdW-DF2 too, in cells and meshes of their own, and each method has one cutoff for them and the slab. Atoms count as bonded within 1.22 times the sum of their covalent radii plus 0.1 Å, and hollows of different stacking aren't told apart.", "search": "The learned potential PET-MAD began 36 scans and 80 guesses with the bonds half made, and refined the lowest. Another learned potential climbed from 32 copies of the lowest tops. DFT tried 4 of the lowest paths, and a lower one may exist. Moves between sites and conformers are taken to be faster than the step. One calculator jumped between all these structures, which is the likely cause of any warning on its trajectory's energy.", "known_errors": ["Against 15 barriers of small molecules on Ru, Rh, Ir and NiAl, derived from measurements (three are those of functionals that match molecular beams, one of them RPBE), the mean absolute error was 0.41 eV (46% of the mean size) in rev-vdW-DF2, 0.50 (55%) in r²SCAN+rVV10, 0.35 (39%) in optB88-vdW and 0.16 (18%) in RPBE. On average rev-vdW-DF2 put the 7 from the gas 0.56 eV (77%) too low, the 5 splittings on the surface 0.29 eV (31%) too low and the 3 recombinations 0.28 eV (22%) too high. In rev-vdW-DF2, 29 differences between them of over 0.2 eV (0.87 on average) were 58% off, and 86% had the right sign. So rev-vdW-DF2 missed our pass mark (0.2 eV and 25%, with differences under 50% off and 85% right in sign). RPBE met it. Trends between faces are barely tested. No measured case had a halogen, a precursor or a large ligand, or was on Mo or a silicide.", "A random 162 steps were searched again on PET-MAD alone, about three times as hard and from another seed. In rev-vdW-DF2 its top was over 0.1 eV lower (about 14% of a typical barrier) in 24, and that much higher in 11. Only 10 of the lower ones were converged saddles that lead to the products, and those were at most 0.5 eV lower.", "As a test of the program alone, VASP made r²SCAN+rVV10 single points on the same structures for 1099 steps of smaller fragments without spin. Its barriers differed from our DFT code's by a mean 0.004 eV (0.6% of their mean size), and by at most 0.03."], "outcome": "The top is a saddle that was converged on DFT's forces, with a negative curvature along its mode. DFT relaxations from its two sides gave the structures before and after it. Those could stop at 0.05 eV/Å, so either may be a shelf and no true minimum.", "top_above_the_reactants_eV": {"r²SCAN+rVV10": 1.53, "optB88-vdW": 1.42, "RPBE": 1.68}, "top_above_the_free_molecule_eV": {"r²SCAN+rVV10": 0.79, "optB88-vdW": 0.54, "RPBE": 2.02, "signs": "agree"}, "reaction_energy_eV": {"rev-vdW-DF2": -0.7, "r²SCAN+rVV10": -0.8, "optB88-vdW": -0.55, "RPBE": -0.09, "range": "0.71 eV, 133% of their mean size (0.25 eV without RPBE)", "signs": "agree"}, "rates": {"about": "By transition-state theory, at kT/h over the highest in free energy of the top and the two sides, with no tunnelling, diffusion or count of equivalent paths. Where two fragments meet, a constant is per site, and is to be multiplied by both coverages. The adsorbate's atoms vibrate harmonically on a rigid slab, with imaginary modes and those under 50 cm⁻¹ raised to that, which understates the entropy of what is loosely bound.", "°C": [200, 300, 400], "forward": {"rev-vdW-DF2_zero_point_change_to_the_top_eV": -0.05, "rev-vdW-DF2_prefactor_over_the_top_at_300_°C_per_s": "6.9e+12", "log10_rate_constant_per_s": {"rev-vdW-DF2": [-1.6, 1.0, 2.8], "r²SCAN+rVV10": [-3.0, -0.2, 1.8], "optB88-vdW": [-1.8, 0.8, 2.6], "RPBE": [-4.5, 0.7], "range_without_RPBE": [1.2, 1.0]}}, "backward": {"rev-vdW-DF2_zero_point_change_to_the_top_eV": -0.04, "rev-vdW-DF2_prefactor_over_the_top_at_300_°C_per_s": "2.7e+13", "log10_rate_constant_per_s": {"rev-vdW-DF2": [-8.6, -4.7, -2.0], "r²SCAN+rVV10": [-11.1, -6.8, -3.7], "optB88-vdW": [-7.3, -3.6, -1.1], "RPBE": [-5.0, -1.8, 0.5], "range": [6.1, 5.0, 4.2], "range_without_RPBE": [3.8, 3.2, 2.6]}}, "from_the_gas": {"about": "Of an ideal gas that is trapped at every collision, and then either leaves or takes this step, on 15 sites a nm².", "collisions_per_site_and_s_at_10_Pa": [4600.0, 4200.0, 3800.0], "log10_chance_per_collision": {"rev-vdW-DF2": [-12.6, -11.2, -10.2], "r²SCAN+rVV10": [-13.8, -12.2, -11.0], "optB88-vdW": [-11.2, -10.1, -9.2], "RPBE": [-27.0, -23.1, -20.3], "range": [15.8, 13.0, 11.1], "range_without_RPBE": [2.6, 2.1, 1.8]}}}, "in_rev-vdW-DF2": {"apart": {"SiBr3N(CH3)2*": "no bond to the slab", "SiBr3*": "Si to 1 Si; Br to 1 Mo and 1 Si", "N(CH3)2*": "N to 2 Si"}, "along_the_path": {"before": {"eV_against_the_top_on_the_structures_mesh": -1.37, "parting_N5–Si10_Å": 1.71, "bonded": "no bond to the slab"}, "top": {"eV_against_the_top_on_the_structures_mesh": 0.0, "parting_N5–Si10_Å": 2.69, "bonded": "N to 1 Si"}, "after": {"eV_against_the_top_on_the_structures_mesh": -1.1, "parting_N5–Si10_Å": 5.04, "bonded": "N to 2 Si; Br to 1 Si"}}, "at_the_top": {"bonds_to_the_slab_Å": {"N5–Si(s)": [1.79]}, "own_bonds_Å": {"C1–N5": 1.48, "N5–C6": 1.48, "Si10–Br11": 2.29, "Si10–Br12": 2.28, "Si10–Br13": 2.31}, "bader_charge_e": -0.82, "bader_charges_e": {"C1": 0.29, "N5": -1.37, "C6": 0.29, "Si10": 1.62, "Br11": -0.58, "Br12": -0.6, "Br13": -0.59}, "work_function_eV": {"clean": 5.07, "with_it": 5.08}, "moment_of_the_cell_μB": 0.74, "largest_move_of_a_slab_atom_Å": 0.37, "wavenumbers_cm-1": "57i 7 13 24 30 38 63 73 83 87 124 166 243 253 263 265 275 287 371 389 483 894 1011 1058 1099 1110 1212 1384 1403 1411 1424 1428 1443 2899 2902 2957 2963 3017 3018", "structure_Å": "C1 0.00 0.00 2.46; H2 0.53 0.86 2.04; H3 0.65 -0.89 2.38; H4 -0.19 0.18 3.53; N5 -1.29 -0.20 1.76; C6 -2.04 -1.35 2.32; H7 -3.06 -1.37 1.91; H8 -1.54 -2.30 2.09; H9 -2.10 -1.24 3.42; Si10 -2.52 1.61 3.33; Br11 -2.41 1.92 5.59; Br12 -4.72 1.48 2.75; Br13 -1.69 3.56 2.41; Si(s) -1.41 0.16 0.01"}}, "notes": ["SiBr3N(CH3)2* is taken as it lands from the gas, with no full bond from its Si to the slab. A form with one may be much lower, and may be the one in which it lands on another face.", "In RPBE the reactant lies above the free molecule at this structure, so that method's rates here mean little."], "doubts": ["Some of these results are doubtful; see the notes after them."], "notes_on_the_results": {"doubts": ["SiBr3* moves an atom of the slab by 1.1 Å, so it doesn't simply lie on the face as that was cut."]}, "run_times": ["a search for a fragment's poses with the learned potential PET-MAD (73 atoms): 523 s on 16 vCPUs (AMD EPYC).", "a search for a step's saddles with the learned potential PET-MAD (73 atoms): 2,697 s on 16 vCPUs (AMD EPYC).", "rev-vdW-DF2 search for a saddle and its ends in our DFT code, with the learned potential PET-MAD choosing the steps, 2 runs (73 atoms): 459 to 5,479 s each on 16 vCPUs (AMD EPYC, Intel Xeon).", "rev-vdW-DF2 relaxation of a slab in our DFT code (60 atoms): 35 s on 16 vCPUs (Intel Xeon).", "rev-vdW-DF2 single point on a slab in our DFT code, with a search for lower electronic states, 3 runs (60 to 73 atoms): 21 to 319 s each on 16 vCPUs (AMD EPYC, Intel Xeon).", "r²SCAN+rVV10 single point on a slab in our DFT code, with a search for lower electronic states, 2 runs (60 to 73 atoms): 94 to 245 s each on 16 vCPUs (AMD EPYC, Intel Xeon).", "optB88-vdW single point on a slab in our DFT code, with a search for lower electronic states, 2 runs (60 to 73 atoms): 38 to 196 s each on 16 vCPUs (AMD EPYC, Intel Xeon).", "RPBE single point on a slab in our DFT code, with a search for lower electronic states, 2 runs (60 to 73 atoms): 33 to 242 s each on 16 vCPUs (Intel Xeon).", "searches for saddles and their ends with a learned potential, and not DFT (73 atoms): 24 s on one shared H100.", "rev-vdW-DF2 force constants of an adsorbate by finite differences in our DFT code, 3 runs (73 atoms): 352 to 576 s each on 16 vCPUs (AMD EPYC, Intel Xeon)."]}